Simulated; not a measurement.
{"property": "hyperfine couplings of a paramagnetic defect, as ESR and ENDOR would see them", "host": "bixbyite Y₂O₃", "formula": "Y2O3", "defect": "Si on a site of Y next to Si on a site of Y", "symbol": "Si_Y–Si_Y", "charge": 1, "spin_S": "1/2", "lies_on": "site 2 of Y's 2 kinds (6 O at a mean 2.28 Å in the crystal) and site 2 of Y's 2 kinds (6 O at a mean 2.28 Å in the crystal)", "method": "Every coupling is calculated by DFT, and not measured, in the plane-wave PAW program VASP 6.6.1 (a patched build), with the tensors as in Szász, Hornos, Marsman and Gali (Phys. Rev. B 88, 075202). Each is under its method's name: the screened hybrid HSE06; DD-PBE0, an unscreened hybrid with a share of 1/ε∞ = 0.267 of exact exchange (with ε∞ from r²SCAN in our DFT code); the meta-GGA r²SCAN; or the GGA PBEsol. With less exact exchange a trapped carrier tends to spread further. The cell has 160 sites, on r²SCAN's lattice from our DFT code, with the Γ point alone, a cutoff of 400 eV and the PAW files O, Si_GW and Y_sv. The starting structure and the spin came from an earlier search over sites, shapes and spins, in r²SCAN and HSE06 in our DFT code. HSE06 relaxed it at that spin, aiming at forces under 0.05 eV/Å. Each method was then made self-consistent at that one structure and spin, from HSE06's orbitals. The contact term includes VASP's perturbative term for the core's polarisation at O, which VASP finds with a GGA's potential in every method. It leaves out the frozen core's polarisation at Si and Y. The calculation is scalar-relativistic, with no spin–orbit coupling, and so has no g shift and no orbital term. It has no vibrations either. Nuclear spins, moments and abundances are from EasySpin's table, after Stone (IAEA INDC(NDS)-0658 and 0650).", "lab_check": "Couplings of a host's own d metal, or of a guest like it, with spin in its d shell are hardly checked, and may be as poor as those of other transition metals. For transition-metal guests' own nuclei, the method missed its check against 28 measured couplings: HSE06's median error in a coupling's size was 39%, with 8 within 30%. DD-PBE0's was 39%, r²SCAN's 51% and PBEsol's 48%. Even the 16 d³ and d⁵ ions of V to Fe, which have little orbital moment, were all too small in size in HSE06, by 30 to 57%. The 5 d⁷ and d⁸ ions of Co, Ni and Cu, whose orbital term is left out, were all too large, by 15 to 216%. For nuclei other than transition-metal guests' own, the method passed its check against 73 measured couplings of 45 centres: HSE06's median error in a coupling's size was 7%, with 65 within 30%. DD-PBE0's was 7%, r²SCAN's 10% and PBEsol's 19%. HSE06's median error in 16 measured quadrupole couplings' sizes was 8%, and 58 of 71 centres had the point group of their source's model. Signs weren't checked, and many of the measured values were read from abstracts or from others' tables. Another 8 measured centres have no finished calculation.", "known_error": "In tests in HSE06 on a few centres, the largest coupling of the atom with the most spin changed by up to 7% in a cell twice as large (5 centres, in SiC, AlN, Si₃N₄ and HfO₂), by up to 3% with a higher cutoff and finer grids (9 centres), and by under 1% when relaxed further (10). In the first two of those tests, weaker couplings changed by up to 11% and 6%. All of those were at the Γ point. For five more centres in smaller cells of InGaZnO₄, In₂O₃ and ZnO, three of them at a mean-value point, the higher cutoff and finer grids changed none by over 4%. In narrower gaps the spin reaches further, and the errors are larger: for Se⁺ in Si, in PBEsol, 512 sites on a mesh changed the nearest Si's coupling by about 20%, and a weaker one by over a factor of two. Each PAW file was tested on a few small radicals or free ions, against all-electron X2C in PySCF in the same functional, with the coupling's operator by our own code. Each isotope below has VASP's error in a for the worst test with s-like spin, and for the worst with pure p or d spin, whose a comes from polarisation alone, where there was such a test. Those errors are percentages of the all-electron HSE06 value, and a positive one lies on the side away from zero. With p or d spin, much of r²SCAN's and PBEsol's difference from HSE06 in a is this error in the core's treatment, so b and the atoms' spins compare the functionals more fairly. The field gradients weren't tested in that way. Quadrupole couplings of B, Zn, Ga, Ge and In may be somewhat off. Searching 61 defects again, with three times the random moves, found a lower state at 7 of their 183 stable charges (4%).", "definitions": "Couplings are for H = S·A·I, with the state's whole spin S, and include the sign of the isotope's magnetic moment. The isotropic part a is the contact term. The axial part b is half of the dipolar principal value of largest size, so an axial tensor has a + 2b along its axis and a − b across it. At g = 2, 28.0 MHz splits a line by 1 mT. Vzz is the electric field gradient's principal value of largest size, and η is |Vxx − Vyy|/|Vzz|. In the methods other than HSE06, b and Vzz are from the principal values whose axes lie nearest to HSE06's. An atom's spin is the net spin, in electrons, of all the space that is nearer to it than to any other atom, so a vacancy's is shared among its neighbours. The parts by angular momentum are those within its PAW sphere, which misses much of a diffuse orbital and can take in some of a neighbour's. Places are in Å from the defect's middle. They and the axes are in the Cartesian frame of the primitive cell below. A small v is a vacancy.", "notes": ["In the search this charge was never the lowest, at any Fermi level in the gap, so it would be seen only out of equilibrium, as after light or irradiation.", "Spin lies in the d shell of Y. Except in high-spin d⁵ and octahedral d³, the missing orbital term can change its couplings by up to a factor of three, or even their sign."], "structure_in_HSE06": {"in_words": "One Si lies 0.44 Å from a 6-fold site of Y, with 4 O at 1.66 to 1.69 Å. One Si lies 0.43 Å from a 6-fold site of Y, with 4 O at 1.65 to 1.70 Å. Those two atoms are 3.91 Å apart.", "atoms_as_element_x_y_z_spin": ["Si 0.06 1.36 -1.40 0.01", "Si -0.06 -1.36 1.40 0.00", "O -1.23 -0.65 0.48 0.00", "O -0.85 2.27 -0.34 0.05", "O 1.27 0.58 -0.57 0.00", "O 1.03 -0.44 2.28 0.00", "O -0.93 -2.43 2.37 0.00", "O -0.82 0.31 -2.38 0.00", "O 0.99 2.34 -2.41 0.00", "O 0.93 -2.36 0.44 0.00", "O -1.55 0.45 3.16 0.03", "O -1.87 3.16 -2.88 0.00", "Y -2.47 1.35 1.41 0.28", "Y -0.05 4.32 1.42 0.21"]}, "spin_on_all_atoms_by_element": {"HSE06": {"O": 0.36, "Si": 0.01, "Y": 0.64}, "DD-PBE0": {"O": 0.36, "Si": 0.01, "Y": 0.64}, "r²SCAN": {"O": 0.36, "Si": 0.01, "Y": 0.63}, "PBEsol": {"O": 0.37, "Si": 0.01, "Y": 0.62}}, "isotopes": {"²⁹Si": {"I": "1/2", "γ/2π_MHz/T": -8.465, "natural_abundance_percent": 4.6832, "tests_on_radicals": {"with s-like spin": {"all_electron_a_in_HSE06_MHz": -416, "VASP's_error_percent": {"HSE06": 1, "r²SCAN": -5, "PBEsol": 2}}, "with pure p spin": {"all_electron_a_in_HSE06_MHz": -145, "VASP's_error_percent": {"HSE06": 3, "r²SCAN": -15, "PBEsol": 8}}, "VASP's_error_in_b_in_HSE06_percent": -1}}, "⁸⁹Y": {"I": "1/2", "γ/2π_MHz/T": -2.095, "natural_abundance_percent": 100.0, "tests_on_radicals": {"with pure d spin": "none", "with s-like spin": {"all_electron_a_in_HSE06_MHz": -782, "VASP's_error_percent": {"HSE06": 3, "r²SCAN": 4, "PBEsol": 3}}, "VASP's_error_in_b_in_HSE06_percent": 8}}, "¹⁷O": {"I": "5/2", "γ/2π_MHz/T": -5.774, "Q_barn": -0.0256, "natural_abundance_percent": 0.038, "tests_on_radicals": {"with s-like spin": {"all_electron_a_in_HSE06_MHz": -275, "VASP's_error_percent": {"HSE06": 3, "r²SCAN": 15, "PBEsol": 6}}, "with pure p spin": {"all_electron_a_in_HSE06_MHz": -58.8, "VASP's_error_percent": {"HSE06": 5, "r²SCAN": 69, "PBEsol": 19}}, "VASP's_error_in_b_in_HSE06_percent": 2}}}, "about_the_shells": "No symmetry was imposed on the runs. The approximate point group has those of the crystal's operations that keep the nearby atoms within 0.07 Å (0.2 Å in a flexible network, if its bonds match), and the main spins and their couplings within 15%, in HSE06 or on a mesh if one was run. Spins and tensors are averaged over it, since the supercell and its k-point often have less symmetry than the defect. Where they split like nuclei by more than that, the group found is too low. A shell is the nuclei of one element that lie about as far from the defect's middle and whose principal values match within about 5% of the largest, by symmetry or by chance. Its values are their mean, and its place, neighbours and axis are those of one of them. Only the defect's own atoms, those with the most spin and the most strongly coupled are given, and none that lies nearly as close to the defect's image in the next cell. The values are for one frozen structure, whose spin can be gathered on fewer atoms than ESR finds. A real centre that hops or tunnels between like distortions shows their average, and one on another of the host's sites may differ.", "approximate_point_group": "C1", "shells": [{"nucleus": "²⁹Si", "count": 1, "role": "the defect's own", "place_Å": "0.06 1.36 -1.40", "from_the_nearest_atom_with_the_most_spin_Å": 3.78, "neighbours": "4 O at 1.66 to 1.69 Å", "spin_on_each_atom": {"HSE06": 0.005, "DD-PBE0": 0.005, "r²SCAN": 0.005, "PBEsol": 0.005}, "spin_in_its_sphere_in_HSE06": {"s": 0.002, "p": 0.002}, "isotropic_a_MHz": {"HSE06": -23.2, "DD-PBE0": -22.8, "r²SCAN": -24.1, "PBEsol": -27.9}, "axial_b_MHz": {"HSE06": -0.75, "DD-PBE0": -0.77, "r²SCAN": -0.76, "PBEsol": -0.6}, "principal_values_in_HSE06_MHz": [-24.7, -22.5, -22.4], "axis_of_b_in_HSE06": "0.74 -0.52 -0.44"}, {"nucleus": "²⁹Si", "count": 1, "role": "the defect's own", "place_Å": "-0.06 -1.36 1.40", "from_the_nearest_atom_with_the_most_spin_Å": 3.63, "neighbours": "4 O at 1.65 to 1.70 Å", "spin_on_each_atom": {"HSE06": 0.001, "DD-PBE0": 0.001, "r²SCAN": 0.001, "PBEsol": 0.001}, "isotropic_a_MHz": {"HSE06": -1.83, "DD-PBE0": -1.65, "r²SCAN": -2.46, "PBEsol": -4.89}, "axial_b_MHz": {"HSE06": -0.16, "DD-PBE0": -0.16, "r²SCAN": -0.17, "PBEsol": -0.17}, "principal_values_in_HSE06_MHz": [-2.15, -1.71, -1.62], "axis_of_b_in_HSE06": "-0.37 0.92 -0.12"}, {"nucleus": "⁸⁹Y", "count": 1, "role": "the one with the most spin in HSE06", "place_Å": "-2.47 1.35 1.41", "neighbours": "6 O at 2.17 to 2.56 Å", "spin_on_each_atom": {"HSE06": 0.28, "DD-PBE0": 0.279, "r²SCAN": 0.28, "PBEsol": 0.255}, "spin_in_its_sphere_in_HSE06": {"s": 0.024, "p": 0.032, "d": 0.141, "f": 0.002}, "isotropic_a_MHz": {"HSE06": -106, "DD-PBE0": -106, "r²SCAN": -107, "PBEsol": -107}, "axial_b_MHz": {"HSE06": -3.13, "DD-PBE0": -3.23, "r²SCAN": -3.14, "PBEsol": -2.7}, "principal_values_in_HSE06_MHz": [-112, -104, -102], "axis_of_b_in_HSE06": "0.61 0.79 0.05"}, {"nucleus": "⁸⁹Y", "count": 1, "place_Å": "-0.05 4.32 1.42", "from_the_nearest_atom_with_the_most_spin_Å": 3.82, "neighbours": "6 O at 2.25 to 2.81 Å", "spin_on_each_atom": {"HSE06": 0.209, "DD-PBE0": 0.21, "r²SCAN": 0.205, "PBEsol": 0.183}, "spin_in_its_sphere_in_HSE06": {"s": 0.014, "p": 0.041, "d": 0.087, "f": 0.003}, "isotropic_a_MHz": {"HSE06": -65.7, "DD-PBE0": -66.3, "r²SCAN": -64.9, "PBEsol": -63.6}, "axial_b_MHz": {"HSE06": -5.26, "DD-PBE0": -5.36, "r²SCAN": -5.57, "PBEsol": -4.57}, "principal_values_in_HSE06_MHz": [-76.2, -61.3, -59.6], "axis_of_b_in_HSE06": "0.75 0.61 -0.27"}, {"nucleus": "¹⁷O", "count": 1, "place_Å": "-0.85 2.27 -0.34", "from_the_nearest_atom_with_the_most_spin_Å": 2.56, "neighbours": "1 Si at 1.66 Å and 3 Y at 2.56 to 2.81 Å", "spin_on_each_atom": {"HSE06": 0.048, "DD-PBE0": 0.048, "r²SCAN": 0.045, "PBEsol": 0.041}, "spin_in_its_sphere_in_HSE06": {"s": 0.003, "p": 0.005}, "isotropic_a_MHz": {"HSE06": -31.4, "DD-PBE0": -31.9, "r²SCAN": -32.2, "PBEsol": -29.9}, "core's_part_of_a_in_HSE06_MHz": 0.27, "axial_b_MHz": {"HSE06": -1.42, "DD-PBE0": -1.48, "r²SCAN": -1.57, "PBEsol": -0.94}, "principal_values_in_HSE06_MHz": [-34.2, -30.2, -29.7], "axis_of_b_in_HSE06": "-0.12 0.30 0.95", "quadrupole_coupling_eQVzz/h_MHz": {"HSE06": -3.96, "DD-PBE0": -3.96, "r²SCAN": -3.76, "PBEsol": -3.7}, "η_in_HSE06": 0.4}, {"nucleus": "¹⁷O", "count": 1, "place_Å": "-3.76 2.85 2.75", "from_the_nearest_atom_with_the_most_spin_Å": 2.39, "neighbours": "4 Y at 2.22 to 2.39 Å", "spin_on_each_atom": {"HSE06": 0.06, "DD-PBE0": 0.061, "r²SCAN": 0.059, "PBEsol": 0.054}, "spin_in_its_sphere_in_HSE06": {"s": 0.002, "p": 0.014}, "isotropic_a_MHz": {"HSE06": -17.0, "DD-PBE0": -17.4, "r²SCAN": -18.8, "PBEsol": -15.4}, "core's_part_of_a_in_HSE06_MHz": 2.18, "axial_b_MHz": {"HSE06": -3.35, "DD-PBE0": -3.43, "r²SCAN": -3.7, "PBEsol": -2.81}, "principal_values_in_HSE06_MHz": [-23.7, -13.8, -13.5], "axis_of_b_in_HSE06": "0.91 0.34 -0.23", "quadrupole_coupling_eQVzz/h_MHz": {"HSE06": -1.09, "DD-PBE0": -1.11, "r²SCAN": -1.14, "PBEsol": -1.05}, "η_in_HSE06": 0.07}, {"nucleus": "¹⁷O", "count": 1, "place_Å": "-1.65 5.27 2.76", "from_the_nearest_atom_with_the_most_spin_Å": 4.23, "neighbours": "4 Y at 2.24 to 2.29 Å", "spin_on_each_atom": {"HSE06": 0.061, "DD-PBE0": 0.062, "r²SCAN": 0.059, "PBEsol": 0.054}, "spin_in_its_sphere_in_HSE06": {"s": 0.002, "p": 0.012}, "isotropic_a_MHz": {"HSE06": -15.7, "DD-PBE0": -16.1, "r²SCAN": -17.2, "PBEsol": -14.0}, "core's_part_of_a_in_HSE06_MHz": 1.88, "axial_b_MHz": {"HSE06": -3.21, "DD-PBE0": -3.3, "r²SCAN": -3.49, "PBEsol": -2.66}, "principal_values_in_HSE06_MHz": [-22.1, -12.9, -12.2], "axis_of_b_in_HSE06": "0.13 0.99 0.09", "quadrupole_coupling_eQVzz/h_MHz": {"HSE06": -1.06, "DD-PBE0": -1.07, "r²SCAN": -1.11, "PBEsol": -1.02}, "η_in_HSE06": 0.19}, {"nucleus": "¹⁷O", "count": 1, "place_Å": "1.16 2.69 2.39", "from_the_nearest_atom_with_the_most_spin_Å": 3.99, "neighbours": "4 Y at 2.20 to 2.33 Å", "spin_on_each_atom": {"HSE06": 0.056, "DD-PBE0": 0.057, "r²SCAN": 0.054, "PBEsol": 0.049}, "spin_in_its_sphere_in_HSE06": {"s": 0.002, "p": 0.01}, "isotropic_a_MHz": {"HSE06": -13.6, "DD-PBE0": -14.0, "r²SCAN": -15.3, "PBEsol": -12.2}, "core's_part_of_a_in_HSE06_MHz": 1.51, "axial_b_MHz": {"HSE06": -2.5, "DD-PBE0": -2.59, "r²SCAN": -2.86, "PBEsol": -1.95}, "principal_values_in_HSE06_MHz": [-18.6, -11.3, -10.9], "axis_of_b_in_HSE06": "0.99 0.03 -0.11", "quadrupole_coupling_eQVzz/h_MHz": {"HSE06": -0.72, "DD-PBE0": -0.73, "r²SCAN": -0.73, "PBEsol": -0.67}, "η_in_HSE06": 0.43}], "agreement_between_methods": {"about": "Each is against HSE06. The overlap is 1 − Σ|s − s′|/Σ(|s| + |s′|) over all atoms, and is 1 where their spins are the same. The counts and the mean are over the shells above that have a principal value of 5 MHz or more in HSE06, and the mean is of the changes' sizes, in the principal value whose axis lies nearest to that of HSE06's largest. DD-PBE0 has nearly HSE06's share of exact exchange in this host, so their agreement is little test.", "DD-PBE0": {"overlap_of_the_atoms'_spins": 0.99, "shells_with_the_same_sign_of_a": "7 of 7", "same_strongest_shell": true, "mean_change_in_the_largest_principal_value_percent": 2}, "r²SCAN": {"overlap_of_the_atoms'_spins": 0.98, "shells_with_the_same_sign_of_a": "7 of 7", "same_strongest_shell": true, "mean_change_in_the_largest_principal_value_percent": 6}, "PBEsol": {"overlap_of_the_atoms'_spins": 0.92, "shells_with_the_same_sign_of_a": "7 of 7", "same_strongest_shell": true, "mean_change_in_the_largest_principal_value_percent": 10}}, "host_crystal": {"space_group": "Ia-3", "primitive_cell_Å": ["5.3045 5.3045 5.3045", "5.3045 -5.3045 -5.3045", "-5.3045 5.3045 -5.3045"], "supercell_matrix": [[-1, 1, 0], [0, -1, 1], [1, 2, 1]], "nearest_image_Å": 15}, "run_times": ["a rough start in PBEsol or PBEsol+U, an HSE06 relaxation, and the couplings in HSE06 and then in the three other methods, in VASP (160 atoms): 5,784 s on 32 vCPUs (Intel Xeon)."]}